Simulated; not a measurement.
{"formula": "Sc4SbTe3", "space_group": "Cmmm", "property": "orbital make-up of the electronic states", "method": {"name": "r²SCAN+rVV10, with Löwdin's projections of the states", "program": "our DFT code", "known_error": "In our tests on 61 crystals, our DFT code and VASP agreed within 0.05 eV on a centre and 1 point on a share nine times in ten, but another choice of orbitals often changes a share by 10 to 60% of itself, and typically moves a centre by 0.1 eV, or by 0.3 for an early metal's d and 0.7 for a metal's p."}, "notes": ["Our DFT code projects the states on free atoms' orbitals, made orthogonal by Löwdin's method, and our own script averages over energy, so counts and shares are approximate.", "A shell's centre is the mean energy of the middle 80% of its filled states, over all its element's atoms, and its marks are the means around their 10% and 90% points. Its count includes its share of the bonds, so a formally empty shell has one too.", "Energies are from the Fermi level, and states are counted down to −17 eV. A shell may have gaps between its marks, so its centre is a mean and needn't be a level. Weight in a distant band can pull a mark far out, and the centre too.", "Densities of states are of both spins, and are converged to about 5%, except beside narrow peaks and in dips. Those at the Fermi level are averaged over about 0.1 eV, so beside a steep edge they take in its tail.", "The rest of the states lies in shells that aren't named, such as most elements' outer s, or in no orbital, as between the atoms. Most metals' empty p shells aren't projected on, so their neighbours' counts and shares take in part of that weight.", "The d shell of Sc is wide enough to take in part of the neighbours' states, so its weight in the filled states and at the Fermi level can be too high.", "These states are calculated without spin–orbit coupling, which would split Sb 5p and Te 5p."], "structure": {"cell": {"a": 8.308, "b": 11.735, "c": 4.137}, "sites": [["Sc", "4g", 0.2606, 0, 0], ["Sc", "4j", 0, 0.2563, 0.5], ["Sb", "2c", 0.5, 0, 0.5], ["Te", "2d", 0, 0, 0.5], ["Te", "4e", 0.25, 0.25, 0]], "relaxed_in": "r²SCAN+rVV10", "starting_structure": "a calculated one from the Alexandria database"}, "values": {"filled_shells": {"Sc 3d": {"electrons_per_atom": 2.0, "centre_eV": -2.82, "lower_mark_eV": -7.3, "upper_mark_eV": -0.2}, "Sb 5s": {"electrons_per_atom": 1.6, "centre_eV": -10.29, "lower_mark_eV": -10.5, "upper_mark_eV": -9.0}, "Sb 5p": {"electrons_per_atom": 4.0, "centre_eV": -3.32, "lower_mark_eV": -5.4, "upper_mark_eV": -2.3}, "Te 5s": {"electrons_per_atom": 1.7, "centre_eV": -12.86, "lower_mark_eV": -13.4, "upper_mark_eV": -12.1}, "Te 5p": {"electrons_per_atom": 4.7, "centre_eV": -4.53, "lower_mark_eV": -5.9, "upper_mark_eV": -3.2}}, "states_at_the_fermi_level_per_eV_per_atom": 0.61, "mean_states_per_eV_per_atom_in_ranges_from_the_fermi_level": {"−1.5 to 0 eV": 0.25, "−0.3 to 0 eV": 0.52, "0 to 0.3 eV": 0.73, "0 to 1.5 eV": 1.77}, "shares_at_the_fermi_level_percent": {"Sc 3d": 88, "Te 5p": 4, "Sb 5p": 1, "the rest": 6}, "states_at_the_fermi_level_per_eV_per_atom_of_its_element": {"Sc 3d": 1.07, "Sb 5s": 0.005, "Sb 5p": 0.056, "Te 5s": 0.005, "Te 5p": 0.063}}, "ground_state": {"method": "r²SCAN+rVV10", "program": "our DFT code", "energy_above_hull_meV_per_atom": 49, "magnetic_order": "none"}, "notes_on_the_results": {"notes": ["Within 1.5 eV of the Fermi level the density of states, per eV and atom and averaged over about 0.1 eV, is highest (3.09) at +1.30 eV. Within 1.5 eV of the Fermi level it is lowest (0.024) at the lower end of that range."]}, "run_times": {"this_property": ["Our DFT code, r²SCAN+rVV10 single point with density of states (8 atoms, 324 k-points, 1,600-point k-mesh for the density of states): 29 s on 16 vCPUs (AMD EPYC)."]}}